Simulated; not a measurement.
{"formula": "Zr2Zn", "space_group": "I4/mmm", "property": "surface energy and work function", "of": {"face": "(1 0 1)", "termination": "Zr, with Zn at 1.09 Å beneath it as cut"}, "method": {"name": "r²SCAN on a slab", "program": "dft", "known_error": "In our r²SCAN tests, work functions were 0.2 eV too low on average and up to 0.7 (37 faces of 16 crystals), and five elements' mean surface energies within 21% of measurement; compounds' are untested."}, "notes": ["The surface stress is rough: in our test on one face of a metal, it went from 0.8 to 1.9 N/m with the mesh and the thickness.", "The cut breaks 25.8 Zr–Zr (3.15 to 3.53 Å), 20.6 Zr–Zn (2.92 Å) and 5.2 Zn–Zn (3.29 Å) bonds per nm², for the two new faces together.", "The slab is bare and stoichiometric. A learned potential (PET-OMat) chose its cut and starting positions, from which r²SCAN relaxed it. A reconstruction may have been missed, and no other thickness was tried."], "values": {"surface_energy_J_per_m2": 1.88, "work_function_eV": 3.29, "tensile_surface_stress_averaged_over_directions_N_per_m": 3.1, "outer_atoms_move_out_from_slab_middle_A": {"Zr": -0.26}}, "structure": {"cell": {"a": 3.289, "c": 11.32}, "sites": [["Zr", "4e", 0, 0, 0.3439], ["Zn", "2a", 0, 0, 0]], "relaxed_in": "r²SCAN", "starting_structure": "a calculated one from the Materials Project", "slab": {"atoms": 15, "thickness_A": 15.8, "surface_cell": {"a": 3.29, "b": 6.12, "gamma": 105.6}}}, "ground_state": {"method": "r²SCAN", "program": "dft", "energy_above_hull_meV_per_atom": 18, "magnetic_order": "none"}, "run_times": {"this_property": ["The learned potential PET-OMat, first guess at the structure, which DFT may not use (3 atoms): 12 s on 4 vCPUs (AMD EPYC).", "The learned potential PET-OMat, screening and relaxations of candidate slabs, 4 runs (at most 112 atoms): from 19 s (1 face) to 77 s (13 faces) on 16 vCPUs, summing to 2.8 min.", "r²SCAN relaxation in a fixed cell, 2 runs (cell with vacuum): 27 s (15 atoms, 66 k-points, 5 steps) and 41 s (18 atoms, 55 k-points, 7 steps) on 16 vCPUs.", "r²SCAN single point, 2 runs (cell with vacuum): 28 s (18 atoms, 136 k-points) and 51 s (15 atoms, 153 k-points) on 16 vCPUs.", "r²SCAN single point, 4 runs: from 26 s (3 atoms, 3,468 k-points) to 44 s (9 atoms, 289 k-points, cell with vacuum) on 4 vCPUs, summing to 2.4 min.", "r²SCAN relaxation in a fixed cell (9 atoms, 121 k-points, cell with vacuum, 3 steps): 19 s on 4 vCPUs (Intel Xeon Platinum 8488C).", "Together these used 95 vCPU-minutes.", "These runs were for 3 cuts of its faces together."]}}